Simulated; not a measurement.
{"formula": "Li", "space_group": "Im-3m", "property": "the elastic constants, and the bulk, shear and Young's moduli", "method": {"name": "small strains, starting from the crystal as relaxed in PBE", "program": "our DFT code", "run_in": "PBE", "as_run": ["Our DFT code strained the relaxed crystal, in PBE."], "in_general": "The cell is strained slightly along each independent direction, its atoms are relaxed, and the elastic constants are read from the stresses, in the ground state's own method and magnetic order. The moduli are Hill's means for a dense polycrystal at 0 K. They say how a perfect crystal gives at first, and nothing of when it yields or breaks. Our DFT code, VASP or ABINIT gives the forces and stresses, and our own scripts fit the constants to them. Outside our DFT code they also relax the atoms, and they correct VASP's stress for its cutoff."}, "notes": ["Our DFT code strained the relaxed crystal, in PBE."], "caution": "Some of these results are doubtful; see the notes after them.", "values": {"bulk_modulus_in_GPa": 14, "shear_modulus_in_GPa": 4, "Young's_modulus_in_GPa": 12}, "structure": {"cell": {"a": 3.435}, "sites": [["Li", "2a", 0, 0, 0]], "relaxed_in": "PBE", "starting_structure": "a measured one from the Crystallography Open Database"}, "notes_on_the_results": {"notes": ["Elastic constants in GPa (atoms relaxed under strains of about 2%): C₁₁ = 15.0, C₁₂ = 13.3, C₄₄ = 11.3.", "A polycrystal, by Hill's mean: bulk modulus 13.9 GPa, shear modulus 4.5 GPa, Young's modulus 12.1 GPa, Poisson's ratio 0.35. The crystal is so anisotropic that the mean is only a rough guide, since Reuss's and Voigt's bounds put the shear modulus between 1.9 and 7.1 GPa."]}, "run_times": {"this_calculation": ["Our DFT code, PBE relaxation in a fixed cell for the elastic constants, 2 runs (1 atom, 27×27×27 k-mesh, 1 step): 4 s each on 4 vCPUs (AMD EPYC)."]}}